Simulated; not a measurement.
{"formula": "LaCrTaO6", "space_group": "P-31c", "property": "phonon spectrum", "method": {"name": "harmonic phonons by finite displacements in r²SCAN+U", "program": "The DFT code for the forces and phonopy 4.13 for the interpolation, with our own scripts for the force constants and sums", "known_error": "Our tests against measurement had no spectrum whose electrons changed their state."}, "notes": ["The values leave out spin–orbit coupling.", "The remaining notes are on the crystal's structure and ground state.", "r²SCAN+U can choose the wrong magnetic order, or give one to a crystal that really has none."], "caution": "Some of these results are doubtful; see the notes after them.", "structure": {"cell": {"a": 5.148, "c": 10.386}, "sites": [["La", "2b", 0, 0, 0], ["Cr", "2c", "1/3", "2/3", 0.25], ["Ta", "2d", "2/3", "1/3", 0.25], ["O", "12i", 0.0095, 0.3772, 0.1461]], "relaxed_in": "r²SCAN+U (U = 1 eV on Cr)", "starting_structure": "a calculated one from the Open Quantum Materials Database"}, "values": {"has_imaginary_modes": null, "highest_frequency_cm-1": null, "mean_frequency_cm-1": null, "zero_point_energy_meV_per_atom": null, "vibrational_entropy_J_per_K_mol_atoms": null, "isochoric_heat_capacity_J_per_K_mol_atoms": null}, "ground_state": {"method": "r²SCAN+U", "program": "dft", "energy_above_hull_meV_per_atom": 64, "magnetic_order": "ferromagnetic"}, "notes_on_the_results": {"notes": ["Those differ slightly, which adds to the error of any difference between the runs, and can by itself fail a check.", "The spectrum isn't settled, since shifts of the atoms by about 0.003 Å changed the energy or the moments by more than harmonic forces allow.", "So the following numbers, which the forces give all the same, don't count as values. They may be far off, and show neither that the crystal is stable nor that it would distort. They were found by frozen waves at 4 distinct wavevectors, interpolated by phonopy from a superlattice that is at least 10 Å across. The lowest mode is 1691i cm⁻¹ at Γ.", "At Γ the optical modes are at 1691i (×2), 1194i (×2), 602i, 88 (×4), 90, 104, 114, 118 (×2), 137, 178, 183 (×2), 217 (×2), 251 (×2), 260, 285 (×2), 298, 374 (×2), 395 (×2), 422 (×2), 422 (×2), 456, 479, 502, 516 (×2), 541 (×2), 546, 586 (×2), 603 (×2), 622, 624, 710, 739 and 793 cm⁻¹. That is without the field of a longitudinal wave, which raises no mode above the highest. The whole spectrum's top is 821 cm⁻¹.", "On the zone's boundary, where a wave doubles the cell, the lowest mode at each point is 1230i cm⁻¹ at A, 868i cm⁻¹ at M and 853i cm⁻¹ at L.", "With every imaginary mode, which is 19.1% of all, taken as a real one of the same size, the sums over the zone give a mean frequency of 407 cm⁻¹, a zero-point energy of 75.8 meV per atom, and at 298 K an entropy of 19.0 and a heat capacity of 17.8 J/(K·mol of atoms).", "The remaining notes are on the crystal's structure and ground state.", "In our tests on oxides of tetravalent or pentavalent Cr, so narrow a gap in r²SCAN with a U was typically a quarter of HSE06's. So it may be several times too narrow, though the only one that we could set against measurement was too wide."]}, "run_times": {"this_property": ["r²SCAN+U single point, 40 runs (spin-polarised): from 17 s (18 atoms, 256 k-points) to 21 min (36 atoms, 128 k-points) on 16 vCPUs (AMD EPYC), summing to 5.6 h.", "r²SCAN+U single point, with its SCF unconverged, 14 runs (36 atoms, 128 k-points, spin-polarised): 21 to 57 min each on 16 vCPUs (AMD EPYC), summing to 8.4 h.", "r²SCAN+U single point, 7 runs (36 atoms, 128 k-points, spin-polarised): 30 min to 1.7 h each on 32 vCPUs (AMD EPYC), summing to 7.8 h.", "r²SCAN+U single point (36 atoms, 128 k-points, spin-polarised): 15 min on 16 vCPUs (AMD EPYC).", "PBEsol+U single point, 9 runs (18 atoms, spin-polarised): from 5 s (32 k-points, light settings) to 22 s (48 k-points) on 4 vCPUs (AMD EPYC), summing to 2.0 min.", "PBEsol+U search for the lowest filling of the orbitals, 2 runs (18 atoms, 12 k-points, spin-polarised, light settings): 8 to 33 s each on 4 vCPUs (AMD EPYC).", "PBEsol+U relaxation (18 atoms, 108 k-points, spin-polarised, 5 steps): 15 s on 16 vCPUs (AMD EPYC).", "PBEsol+U single point with band energies, 2 runs (18 atoms, 256 k-points, spin-polarised): 15 s (bands at 27 k-points) and 18 s (bands at 73 k-points) on 16 vCPUs (AMD EPYC).", "PBEsol+U DFPT permittivity and Born charges with their ground state (18 atoms, 256 k-points, 256-point k-mesh for the field's response in a reduced basis, spin-polarised): 5.7 min on 16 vCPUs (AMD EPYC).", "phonopy, phonon spectrum and thermal properties from given force constants (18 atoms): 5 s on 4 vCPUs (AMD EPYC).", "Together these used 478 vCPU-hours."]}}